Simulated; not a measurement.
{"formula": "Ru2NbIn", "space_group": "Fm-3m", "property": "surface energy and work function", "of": {"face": "(1 1 1)", "termination": "half a plane of In, with Ru at 0.92 Å beneath it as cut"}, "method": {"name": "r²SCAN on a slab", "program": "dft", "known_error": "In our r²SCAN tests, work functions were 0.2 eV too low on average and up to 0.7 (37 faces of 16 crystals), and five elements' mean surface energies within 21% of measurement; compounds' are untested."}, "notes": ["The surface stress is rough: in our test on one face of a metal, it went from 0.8 to 1.9 N/m with the mesh and the thickness.", "The cut leaves half of one plane on each side, and a face that ends in a whole plane can have very different values.", "The cut breaks 23.0 Ru–In (2.75 Å), 17.2 Nb–In (3.17 Å), 17.2 Ru–Ru (3.17 Å) and 11.5 Ru–Nb (2.75 Å) bonds per nm², for the two new faces together.", "The slab is bare and stoichiometric. A learned potential (PET-OMat) chose its cut and starting positions, from which r²SCAN relaxed it. A reconstruction may have been missed, and no other thickness was tried."], "values": {"surface_energy_J_per_m2": 2.8, "work_function_eV": 4.33, "tensile_surface_stress_averaged_over_directions_N_per_m": 3.3, "outer_atoms_move_out_from_slab_middle_A": {"In": 0.06}}, "structure": {"cell": {"a": 6.34}, "sites": [["Ru", "8c", 0.25, 0.25, 0.25], ["Nb", "4a", 0, 0, 0], ["In", "4b", 0.5, 0.5, 0.5]], "relaxed_in": "r²SCAN", "starting_structure": "a calculated one from the Open Quantum Materials Database", "slab": {"atoms": 32, "thickness_A": 14.6, "surface_cell": {"a": 4.48, "b": 7.77, "gamma": 90.0}}}, "ground_state": {"method": "r²SCAN", "program": "dft", "energy_above_hull_meV_per_atom": 0, "magnetic_order": "none"}, "notes_on_the_results": {"notes": ["Another cut of this face gives 2.84 J/m², as the mean of its two sides.", "Another cut of this face gives 2.76 J/m², as the mean of its two sides."]}, "run_times": {"this_property": ["The learned potential PET-OMat, first guess at the structure, which DFT may not use (4 atoms): 10 s on 4 vCPUs (AMD EPYC).", "The learned potential PET-OMat, screening and relaxations of candidate slabs, 3 runs (at most 112 atoms): from 22 s (1 face) to 51 s (8 faces) on 16 vCPUs, summing to 95 s.", "r²SCAN relaxation in a fixed cell, 6 runs (cell with vacuum): from 21 s (16 atoms, 81 k-points, 6 steps) to 2.4 min (32 atoms, 45 k-points, 8 steps) on 16 vCPUs (Intel Xeon), summing to 6.3 min.", "r²SCAN single point, 7 runs: from 23 s (16 atoms, 169 k-points, cell with vacuum) to 74 s (40 atoms, 81 k-points, cell with vacuum) on 16 vCPUs, summing to 5.2 min.", "r²SCAN single point, 4 runs: from 43 s (4 atoms, 3,042 k-points) to 69 s (4 atoms, 3,393 k-points) on 4 vCPUs (Intel Xeon), summing to 3.6 min.", "Together these used 3.7 vCPU-hours.", "These runs were for 6 cuts of its faces together."]}}